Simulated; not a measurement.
{"formula": "Cs2UF6", "space_group": "P-3m1", "property": "band gap", "method": {"name": "HSE06, without phonons or spin–orbit coupling", "program": "dft", "known_error": "We have no test on such magnets, and in our tests on four magnetic dioxides of actinides HSE06 missed the measured gap by 0.3 eV on average."}, "notes": ["Spin–orbit coupling, which is left out, splits a partly filled f shell, and may change this gap markedly.", "The remaining notes are on the crystal's structure and ground state.", "The ground state's moments on uranium are the spins alone, without the orbital moments that spin–orbit coupling brings. The real moments on uranium, and their order, may be quite different, or they may vanish.", "r²SCAN+U can choose the wrong magnetic order, or give one to a crystal that really has none."], "caution": "Some of these results are doubtful; see the notes after them.", "values": {"band_gap_eV": 3.58, "gap_type": "direct", "valence_top_at": "M", "conduction_bottom_at": "M", "least_direct_gap_eV": 3.58, "band_gap_with_spin_orbit_eV": null, "sizes_of_the_largest_moments_within_atomic_spheres_μB": {"U": 1.66}}, "structure": {"cell": {"a": 6.613, "c": 5}, "sites": [["Cs", "2d", "1/3", "2/3", 0.2998], ["U", "1a", 0, 0, 0], ["F", "6i", 0.1601, 0.8399, 0.762]], "relaxed_in": "r²SCAN+U (U = 1 eV on uranium)", "starting_structure": "a calculated one from the Alexandria database"}, "ground_state": {"method": "r²SCAN+U", "program": "dft", "energy_above_hull_meV_per_atom": 43, "band_gap_eV": 2.15, "band_gap_with_spin_orbit_eV": 1.79, "magnetic_order": "ferromagnetic", "kind_of_order_is_decided_in_this_method": false}, "notes_on_the_results": {"notes": ["Both edges belong to the majority spin.", "The valence bands are as high at L, to within 0.01 eV.", "HSE06's state is the lower of two that were found with the d or f orbitals filled differently, by 99 meV per atom.", "HSE06 with spin–orbit coupling isn't set up here for magnets. The change that the coupling makes in r²SCAN+U would leave a gap of 3.22 eV, but what it does to this partly filled shell there needn't hold in HSE06.", "The remaining notes are on the crystal's structure and ground state.", "The crystal lies 43 meV per atom above another structure of this formula, one built by analogy with a form of Rb₂UF₆, in space group Cmcm.", "The magnetic order is undecided, since the lowest states are too close to rank with confidence."]}, "run_times": {"this_property": ["HSE06 single point, 2 runs (9 atoms, 48 k-points, spin-polarised): 52 s to 3.6 min each on 16 vCPUs (AMD EPYC).", "PBEsol+U single point, 2 runs (9 atoms, 18 k-points, spin-polarised): 6 to 7 s each on 4 vCPUs.", "PBEsol+U search for the lowest filling of the orbitals (9 atoms, 18 k-points, spin-polarised, light settings): 2.0 min on 4 vCPUs (AMD EPYC).", "Together these used 80 vCPU-minutes."]}}